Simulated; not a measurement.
{"formula": "TlMgAsO4·6H2O", "space_group": "Pmn2_1", "property": "second-order optical susceptibility", "method": {"name": "r²SCAN perturbation theory to third order, for the electrons at low frequency with the ions held, on the structure from r²SCAN+rVV10", "program": "The DFT code, with our own scripts for the figures over directions", "known_error": "In our tests on 17 crystals with gaps over 1.5 eV in r²SCAN, a main entry was typically 15% from the one measured with infrared light and at worst 3 times it, in NaNO₂, and small entries were far rougher."}, "notes": ["The response has local fields but no excitons, and keeps r²SCAN's own gap, which is about 5.1 eV on its k-mesh, though a mesh can miss the band edges.", "d is half of χ⁽²⁾, in Voigt's notation with x, y and z along a, b and c. Symmetry, and Kleinman's at low frequency, gives the entries that aren't listed, and all change sign in the inverted crystal.", "A powder's d is Kurtz and Perry's root mean square over orientations, which ignores phase matching. The largest d is a size, without its sign.", "Miller's ratio is the powder's d over the cube of the mean linear susceptibility.", "The groups that contain hydrogen are held in one orientation here. In a real crystal such groups often turn or are disordered, which can average their share of the effect away.", "The tests that give the known error had no compound of Tl.", "The values leave out spin–orbit coupling.", "The remaining notes are on the crystal's structure and ground state.", "The gap in r²SCAN+rVV10 is typically 20 to 30% too narrow, by our tests.", "With spin–orbit coupling a gap in r²SCAN+rVV10 is usually too narrow, so it needn't be nearer the real one than the gap without."], "caution": "Some of these results are doubtful; see the notes after them.", "structure": {"cell": {"a": 6.921, "b": 6.157, "c": 11.236}, "sites": [["Tl", "2a", 0, 0.1324, -0.0014], ["Mg", "2a", 0, 0.1169, 0.6564], ["H", "2a", 0, 0.6674, 0.6252], ["H", "2a", 0, 0.7771, 0.4967], ["H", "4b", 0.1148, 0.4952, 0.7736], ["H", "4b", 0.1774, 0.6901, 0.0835], ["H", "4b", 0.1799, 0.8934, 0.3052], ["H", "4b", 0.204, 0.2812, 0.465], ["H", "4b", 0.2417, 0.8669, 0.7891], ["As", "2a", 0, 0.5115, 0.2854], ["O", "2a", 0, 0.4312, 0.7324], ["O", "2a", 0, 0.5431, 0.1366], ["O", "2a", 0, 0.7589, 0.3524], ["O", "2a", 0, 0.8068, 0.5839], ["O", "4b", 0.2013, 0.3791, 0.33], ["O", "4b", 0.2042, 0.0216, 0.7792], ["O", "4b", 0.2234, 0.2149, 0.5449]], "relaxed_in": "r²SCAN+rVV10", "starting_structure": "a calculated one from the Materials Project"}, "values": {"powder_d_pm_per_V": 1.1, "largest_d_with_pump_and_harmonic_polarised_alike_pm_per_V": 2.04, "light_polarised_for_that_d": "along c", "d_pm_per_V": {"d33": -2.04, "d32": 1.4, "d31": 0.15}, "refractive_indices_for_light_polarised": {"along a": 1.617, "along b": 1.624, "along c": 1.626}, "miller_ratio_pm_per_V": 0.255}, "ground_state": {"method": "r²SCAN+rVV10", "program": "dft", "energy_above_hull_meV_per_atom": 0, "magnetic_order": "none"}, "notes_on_the_results": {"notes": ["A polar vibration, at 27 cm⁻¹, is too near zero to tell whether the crystal would distort."]}, "run_times": {"this_property": ["r²SCAN DFPT Raman tensors and χ⁽²⁾ with their ground state (50 atoms, 18 k-points, further k-points of its own for the field's response): 1.9 min on 16 vCPUs (AMD EPYC)."]}}